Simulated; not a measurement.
{"series": "Ions by the loss of Cl from HfCl4L (L neutral), in the gas", "what_changes": "the ligand L", "about": "These values are gathered from the members' own records, and the series may have further members that aren't given here. A pair of members is compared in the methods that have both. The methods disagree on it if two put it in opposite orders, each by more than any stated margin, and it's otherwise too close to tell if one is within that margin. Signs are counted likewise. A percentage is null where the mean size is within the margin. Agreement between methods doesn't show that they're right.", "quantities": [{"quantity": "the threshold at 0 K of dissociative attachment, with the electron on what is lost, in eV"}, {"quantity": "the threshold at 0 K of dissociative ionisation, in eV", "methods_and_checks": ["A threshold is the least energy that an electron has to bring for the parts at rest, with no barrier or resonance calculated, and a negative one means that the step gives out energy. Single points in PySCF, in a triple-zeta basis with diffuse functions (quadruple zeta for CCSD(T)), on ωB97X-D3(BJ) structures, with a shared spin–orbit shift and, unless the value is vertical, zero-point energy. A member may never have been made. Each ion has the lowest form that any start reached. Other isomers weren't searched for, and may lie lower. The check that follows covers only the members that are marked as within it. On 16 measured thresholds of dissociative ionisation (of halomethanes, three hydrides and three carbonyls), ωB97M-V is off by a mean of 0.25 eV (2.1%), which passes the limit of 3% that was set beforehand, as do its trends."], "members": [{"member": "e⁻ + HfCl4(C2H4) → HfCl3(C2H4)⁺ + Cl + 2 e⁻ (L = C2H4, ethylene)", "ωB97M-V": 11.26, "PBE0-D3(BJ)": 11.2, "r²SCAN-D4": 11.24, "B2GP-PLYP-D3(BJ)": 11.25, "CCSD(T)": 11.26}, {"member": "e⁻ + HfCl4(CO) → HfCl3(CO)⁺ + Cl + 2 e⁻ (L = CO, carbonyl)", "ωB97M-V": 11.84, "PBE0-D3(BJ)": 11.78, "r²SCAN-D4": 11.84, "B2GP-PLYP-D3(BJ)": 11.8, "CCSD(T)": 11.81}, {"member": "e⁻ + HfCl4(PH3) → HfCl3(PH3)⁺ + Cl + 2 e⁻ (L = PH3, phosphine)", "ωB97M-V": 11.22, "PBE0-D3(BJ)": 11.14, "r²SCAN-D4": 11.21, "B2GP-PLYP-D3(BJ)": 11.18, "CCSD(T)": 11.19}, {"member": "e⁻ + HfCl4(PMe3) → HfCl3(PMe3)⁺ + Cl + 2 e⁻ (L = PMe3, trimethylphosphine)", "ωB97M-V": 10.62, "PBE0-D3(BJ)": 10.5, "r²SCAN-D4": 10.55, "B2GP-PLYP-D3(BJ)": 10.58}, {"member": "e⁻ + HfCl4(AsH3) → HfCl3(AsH3)⁺ + Cl + 2 e⁻ (L = AsH3, arsine)", "ωB97M-V": 11.25, "PBE0-D3(BJ)": 11.18, "r²SCAN-D4": 11.25, "B2GP-PLYP-D3(BJ)": 11.22, "CCSD(T)": 11.21}, {"member": "e⁻ + HfCl4(NH3) → HfCl3(NH3)⁺ + Cl + 2 e⁻ (L = NH3, ammine)", "ωB97M-V": 11.04, "PBE0-D3(BJ)": 10.95, "r²SCAN-D4": 11.02, "B2GP-PLYP-D3(BJ)": 11.03, "CCSD(T)": 11.04}, {"member": "e⁻ + HfCl4(NHMe2) → HfCl3(NHMe2)⁺ + Cl + 2 e⁻ (L = NHMe2, dimethylamine)", "ωB97M-V": 10.69, "PBE0-D3(BJ)": 10.59, "r²SCAN-D4": 10.65, "B2GP-PLYP-D3(BJ)": 10.66}, {"member": "e⁻ + HfCl4(NMe3) → HfCl3(NMe3)⁺ + Cl + 2 e⁻ (L = NMe3, trimethylamine)", "ωB97M-V": 10.49, "PBE0-D3(BJ)": 10.38, "r²SCAN-D4": 10.43, "B2GP-PLYP-D3(BJ)": 10.44}, {"member": "e⁻ + HfCl4(py) → HfCl3(py)⁺ + Cl + 2 e⁻ (L = py, pyridine)", "ωB97M-V": 10.38, "PBE0-D3(BJ)": 10.28, "r²SCAN-D4": 10.33, "B2GP-PLYP-D3(BJ)": 10.34}, {"member": "e⁻ + HfCl4(NCMe) → HfCl3(NCMe)⁺ + Cl + 2 e⁻ (L = NCMe, acetonitrile)", "ωB97M-V": 10.57, "PBE0-D3(BJ)": 10.48, "r²SCAN-D4": 10.53, "B2GP-PLYP-D3(BJ)": 10.58, "CCSD(T)": 10.61}, {"member": "e⁻ + HfCl4(OH2) → HfCl3(OH2)⁺ + Cl + 2 e⁻ (L = OH2, aqua)", "ωB97M-V": 11.23, "PBE0-D3(BJ)": 11.16, "r²SCAN-D4": 11.23, "B2GP-PLYP-D3(BJ)": 11.22, "CCSD(T)": 11.23}, {"member": "e⁻ + HfCl4(OMe2) → HfCl3(OMe2)⁺ + Cl + 2 e⁻ (L = OMe2, dimethyl ether)", "ωB97M-V": 10.7, "PBE0-D3(BJ)": 10.63, "r²SCAN-D4": 10.68, "B2GP-PLYP-D3(BJ)": 10.66}, {"member": "e⁻ + HfCl4(thf) → HfCl3(thf)⁺ + Cl + 2 e⁻ (L = thf, tetrahydrofuran)", "ωB97M-V": 10.53, "PBE0-D3(BJ)": 10.43, "r²SCAN-D4": 10.48, "B2GP-PLYP-D3(BJ)": 10.48}, {"member": "e⁻ + HfCl4(SMe2) → HfCl3(SMe2)⁺ + Cl + 2 e⁻ (L = SMe2, dimethyl sulfide)", "ωB97M-V": 10.9, "PBE0-D3(BJ)": 10.8, "r²SCAN-D4": 10.84, "B2GP-PLYP-D3(BJ)": 10.87}], "agreement": {"margin": 0.05, "all methods": {"on_each_member's_sign": {"agree": 14, "disagree": 0}, "on_each_pair's_order": {"agree": 81, "disagree": 0, "too_close_to_tell": 10}}, "PBE0-D3(BJ) against ωB97M-V": {"on_each_member's_sign": {"agree": 14, "disagree": 0}, "on_each_pair's_order": {"agree": 81, "disagree": 0, "too_close_to_tell": 10}, "mean_difference": -0.0871, "mean_absolute_difference_as_percent_of_the_mean_size": 0.8, "mean_absolute_difference_in_changes_between_members_as_percent_of_their_mean_size": 4.7}, "r²SCAN-D4 against ωB97M-V": {"on_each_member's_sign": {"agree": 14, "disagree": 0}, "on_each_pair's_order": {"agree": 81, "disagree": 0, "too_close_to_tell": 10}, "mean_difference": -0.0314, "mean_absolute_difference_as_percent_of_the_mean_size": 0.3, "mean_absolute_difference_in_changes_between_members_as_percent_of_their_mean_size": 6.1}, "B2GP-PLYP-D3(BJ) against ωB97M-V": {"on_each_member's_sign": {"agree": 14, "disagree": 0}, "on_each_pair's_order": {"agree": 81, "disagree": 0, "too_close_to_tell": 10}, "mean_difference": -0.0293, "mean_absolute_difference_as_percent_of_the_mean_size": 0.3, "mean_absolute_difference_in_changes_between_members_as_percent_of_their_mean_size": 4.2}, "CCSD(T) against ωB97M-V": {"on_each_member's_sign": {"agree": 7, "disagree": 0}, "on_each_pair's_order": {"agree": 15, "disagree": 0, "too_close_to_tell": 6}, "mean_difference": -0.00857, "mean_absolute_difference_as_percent_of_the_mean_size": 0.2, "mean_absolute_difference_in_changes_between_members_as_percent_of_their_mean_size": 7.7}}}, {"quantity": "the threshold at 0 K of dissociative attachment, with the electron on what remains, in eV"}]}